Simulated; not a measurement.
{"formula": "K2GeTeS2", "space_group": "C2/m", "property": "orbital make-up of the electronic states", "method": {"name": "r²SCAN+rVV10, with Löwdin's projections of the states", "program": "our DFT code", "known_error": "In our tests on 61 crystals, our DFT code and VASP agreed within 0.05 eV on a centre and 1 point on a share nine times in ten, but another choice of orbitals often changes a share by 10 to 60% of itself, and typically moves a centre by 0.1 eV, or by 0.3 for an early metal's d and 0.7 for a metal's p."}, "notes": ["Our DFT code projects the states on free atoms' orbitals, made orthogonal by Löwdin's method, and our own script averages over energy, so counts and shares are approximate.", "A shell's centre is the mean energy of the middle 80% of its filled states, over all its element's atoms, and its marks are the means around their 10% and 90% points. Its count includes its share of the bonds, so a formally empty shell has one too.", "Energies are from the valence-band top, and states are counted down to −17 eV. A shell may have gaps between its marks, so its centre is a mean and needn't be a level. Weight in a distant band can pull a mark far out, and the centre too.", "The shares of the highest filled and the lowest empty state are means over any states that are degenerate with them. Those within 0.3 eV can differ, since a flatter band nearby can outweigh that state.", "The rest of the states lies in shells that aren't named, such as most elements' outer s, or in no orbital, as between the atoms. Most metals' empty p shells aren't projected on, so their neighbours' counts and shares take in part of that weight.", "These states are calculated without spin–orbit coupling, which would split Te 5p.", "The remaining notes are on the crystal's structure and ground state.", "The gap in r²SCAN+rVV10 is typically 20 to 30% too narrow, by our tests."], "values": {"filled_shells": {"K 3p": {"electrons_per_atom": 6.0, "centre_eV": -13.49, "lower_mark_eV": -13.7, "upper_mark_eV": -13.3}, "Ge 4s": {"electrons_per_atom": 1.2, "centre_eV": -9.73, "lower_mark_eV": -14.6, "upper_mark_eV": -6.3}, "Ge 4p": {"electrons_per_atom": 2.3, "centre_eV": null, "lower_mark_eV": null, "upper_mark_eV": -2.6}, "Te 5s": {"electrons_per_atom": 1.8, "centre_eV": -9.88, "lower_mark_eV": -10.6, "upper_mark_eV": -6.2}, "Te 5p": {"electrons_per_atom": 4.7, "centre_eV": -1.11, "lower_mark_eV": -3.6, "upper_mark_eV": -0.3}, "S 3p": {"electrons_per_atom": 4.8, "centre_eV": -2.33, "lower_mark_eV": -5.4, "upper_mark_eV": -0.9}}, "shares_within_0.3_eV_of_the_valence_band_top_percent": {"Te 5p": 86, "S 3p": 11, "Ge 4p": 1, "the rest": 2}, "shares_within_0.3_eV_of_the_conduction_band_bottom_percent": {"S 3p": 32, "Ge 4s": 29, "Te 5p": 14, "Ge 4p": 8, "Te 5s": 1, "the rest": 16}, "shares_of_the_highest_filled_state_percent": {"Te 5p": 89, "S 3p": 9, "the rest": 1}, "shares_of_the_lowest_empty_state_percent": {"S 3p": 30, "Ge 4s": 29, "Te 5p": 12, "Ge 4p": 8, "Te 5s": 1, "the rest": 20}}, "structure": {"cell": {"a": 13.405, "b": 6.881, "c": 9.85, "beta": 126.06}, "sites": [["K", "4i", 0.0746, 0, 0.3688], ["K", "4i", 0.2727, 0, 0.145], ["Ge", "4i", 0.3795, 0, 0.817], ["Te", "4i", 0.3981, 0, 0.5766], ["S", "4g", 0, 0.2533, 0], ["S", "4i", 0.2018, 0, 0.7738]], "relaxed_in": "r²SCAN+rVV10", "starting_structure": "a calculated one, made by putting other elements into a structure from the Materials Project or the Crystallography Open Database and relaxing it with the learned potential PET-OMat"}, "ground_state": {"method": "r²SCAN+rVV10", "program": "our DFT code", "energy_above_hull_meV_per_atom": 14, "magnetic_order": "none"}, "notes_on_the_results": {"notes": ["Part of Ge 4p lies far down, among the s bands, which pull its lower mark down to −12.8 eV, and can pull its centre too, which comes out at −5.79 eV, so neither is given as a value.", "The highest energy at which K 3p holds most of the states is −13.34 eV, and the next band begins 0.50 eV above that."]}, "run_times": {"this_property": ["Our DFT code, r²SCAN+rVV10 single point with density of states (12 atoms, 5×5×5 k-mesh, 10×10×10 k-mesh for the density of states): 52 s on 16 vCPUs (Intel Xeon)."]}}